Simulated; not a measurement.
{"film": "amorphous In–Ga–Zn oxide (In:Ga:Zn = 1:3:2)", "defect": "one added Cl", "series": "Added Cl atoms in amorphous In–Ga–Zn oxide (In:Ga:Zn = 1:3:2), from site to site", "method": "Plane-wave PAW DFT in our DFT code, at the one k-point (¼, ¼, ¼) and at the film's own fixed lattice. r²SCAN found the structures, with the middle of a smooth cutoff at 330 eV in the searches and then at 540 eV. HSE06, DD-PBE0 and HISS are single points at those structures, at 510 eV. DD-PBE0 has 1/ε∞ = 0.294 of exact exchange, by the film's calculated ε∞, and HISS is a double range-separated hybrid. An even number of electrons was relaxed without spin, and then tested for a lower magnetic state in r²SCAN, but not in the hybrids. \"HSE06, relaxed\" is no single point, but has each structure converged again in HSE06. At each charge DFT relaxed starting structures about the site. Where a first round of those gave a form of the wanted sort, with an even number of electrons, a learned potential proposed more. The lowest form of that sort was taken, which needn't be the lowest in the cell. Where hops were searched, it then settled, step by step, into any lower minimum that it reaches with its charge kept, either over less than 0.2 eV or, if that minimum is no hop away, by a way no higher than its lowest hop. The film wasn't annealed about it. Only the ion Cl⁻ was searched, between the film's atoms or in the place of an O that it pushes out. The first starts lay within about 3.5 Å of the chosen O, and were followed wherever they relaxed to. A formation energy has the Fermi level at the same method's conduction edge, counts Cl from ½Cl₂ at rest, and has Kumagai and Oba's correction for a charge's images. The edges are from a 2×2×2 mesh through Γ. Electrons that spread over more than a quarter of the atoms are the band's, and give no value. Atoms' charges and spins, lengths and harmonic wavenumbers are r²SCAN's, the last with all but the defect's own atoms held. A free energy adds the ideal gases, those atoms' modes and an O₂'s spin states, less the chosen O's three modes for each O of the film that those atoms include or replace, and no other change in the film's vibrations or edges. To see whether the glass itself had relaxed, each of r²SCAN's forms was undone and relaxed, which can miss a gain. A form one hop away wasn't, and may include one. It's the end of a hop that was recorded, and others may end lower. In, Ga and Zn count as bonded to O, F or N within 2.65, 2.35 and 2.5 Å, and to Cl within 0.35 more. Two anions are bonded within 2.1 Å, or 2.3 with Cl. A metal's count of O leaves out an added O₂. Its bond to O is broken or made if it passes that length by 0.15 Å on both sides. Coordinates are in Å from the middle of the defect's anions, or from the O that has most of a lone hole, as are a form's distances to the chosen site and to other forms. The film's change leaves out any atom that is added or taken out, with its bonds.", "film's_making": "The film is modelled by 8 cubic, periodic and stoichiometric cells of 168 atoms, with no surface and no hydrogen of their own. A learned potential cooled each from a melt, at 10 K/ps from 1,900 to 700 K, at no pressure. r²SCAN relaxed the cells to zero pressure, though a cube keeps a shear stress of about 1 GPa, and aged them: it put a vacancy (neutral, and +2) or a proton at each O, or a hydride beside each metal atom, relaxed, undid that and relaxed again, and kept any form that was over 0.04 eV lower with no O–O or metal–metal bond. A wider search can still find lower ones. A sputtered or ALD film isn't made so, and its structure may differ.", "known_errors": "At 30 sites of ten such defects in three compositions, r²SCAN's search was repeated with up to twice the starts and other random shakes. Of their 55 forms, 51 kept their energy within 0.05 eV. The other four differed by 0.3 to 0.5 eV (20 to 35% of r²SCAN's mean gap), two each way, so a search can miss a lower form. In cells four times as large, relaxed again in r²SCAN at the lower cutoff and with no new search, 55 formation energies moved by 0.13 eV, and 39 levels by 0.12 (root mean squares; both about 9% of that gap). Those of charged added O, of two holes and of two trapped electrons moved by up to 0.5. At the same structures, 16 r²SCAN levels differed in VASP by 0.04 eV, and 47 formation energies by 0.08 (root mean squares; 3 and 6% of that gap).", "lab_check": "No energy or level of this defect in an amorphous film was compared with a measurement, so those and their trends with composition are unchecked. In crystals, the enthalpies of making ZnCl₂, GaCl₃ and InCl₃ from their metals' oxides and Cl₂, with O₂ given off, were compared with measured ones, at 298 K and with r²SCAN's harmonic modes. HSE06's were 0.06 eV off for each Cl (a root mean square; 25% of these small enthalpies), within our bar of 0.2 eV, r²SCAN's 28%, DD-PBE0's 24% and HISS's 9%. HSE06's changes between metals were off by 12% of the measured changes, within our bar of 50%. None has dispersion, which would lower these open crystals, so errors may cancel there. HSE06's gap of amorphous InGaZnO₄ is 21% under measured ones, and DD-PBE0's and HISS's are 8 to 9% over.", "cell": {"atoms": "In12 Ga36 Zn24 O96", "side_Å": 12.81, "film's_density_g/cm³": 5.48}, "site": "cell 2, site 85, an O that was chosen at random, apart from its cell's others", "cell's_gap_eV": {"r²SCAN": 1.63, "HSE06": 2.78, "DD-PBE0": 3.92, "HISS": 3.7, "HSE06, relaxed": 2.83}, "calculated_static_permittivity_in_the_correction": 11.3, "charges": [{"charge": "−1", "starting_structures": "54", "it_is": "a chloride ion", "its_anions": [{"atom": "Cl", "its_metals_(and_how_many_O_each_has)": "Zn at 2.37 Å (3 O), Ga at 2.60 Å (5 O), In at 2.89 Å (5 O)", "Bader_charge_e": -0.69}], "from_the_chosen_site_Å": 6.57, "film's_change": {"furthest_move": "O by 3.00 Å", "move_over_0.5_Å": "4 O, 1 Zn and 3 Ga", "bonds_broken": "1 In–O, 2 Ga–O and 4 Zn–O", "bonds_made": "6 Ga–O and 4 Zn–O"}, "atoms_within_3.5_Å_xyz": "Cl 0.00 0.00 0.00; Zn 1.17 0.19 2.05; Ga -2.43 0.17 -0.90; Ga 1.70 -0.38 -2.14; In 0.53 -2.82 0.33; O 1.61 -2.04 -1.28; Zn -2.15 -0.61 1.85; O -0.66 -0.11 2.95; Zn -1.40 2.64 0.51; Zn -0.14 2.27 -2.01; O -2.69 1.11 0.94; O 0.38 3.05 -0.23; O -1.73 -0.74 -2.45; O 1.74 -1.68 1.92; O -1.99 1.90 -1.51; O 0.73 0.88 -2.97; O -2.81 -1.49 0.14; O 3.13 0.49 -1.31", "its_own_atoms'_wavenumbers_cm⁻¹": [252, 213, 149], "formation_energy_eV": {"r²SCAN": -1.52, "HSE06": -1.39, "DD-PBE0": -1.91, "HISS": -1.78, "HSE06, relaxed": -1.41}, "of_which_the_images'_correction_in_r²SCAN_eV": 0.11, "to_add_for_a_free_energy_eV": {"against": "1 bar of Cl₂"}}], "note_on_the_runs": "A run of rough relaxations has up to four, with the time of all and the steps of the longest.", "run_times": ["rough r²SCAN relaxations of a search, in our DFT code, 17 runs (168 to 169 atoms): 96 to 1,201 s each on 4 vCPUs (AMD EPYC, Intel Xeon).", "relaxations with a learned potential, and not DFT (169 atoms): 7 s on one shared H100.", "r²SCAN relaxation and single point, in our DFT code, 3 runs (168 to 169 atoms): 164 to 343 s each on 8 vCPUs (AMD EPYC, Intel Xeon).", "single points in HSE06, DD-PBE0, HISS, with the search for lower states, in our DFT code (169 atoms): 42 s on one H100.", "HSE06 relaxation and single point, in our DFT code, 2 runs (168 to 169 atoms): 20 to 24 s each on one H100.", "r²SCAN force constants by finite differences, in our DFT code, 2 runs (168 to 169 atoms): 176 to 270 s each on 8 vCPUs (AMD EPYC, Intel Xeon).", "the molecule Cl₂ in each method, with its modes, in our DFT code (2 atoms): 507 s on 8 vCPUs (Intel Xeon).", "rough r²SCAN relaxations of a search, in our DFT code (168 atoms): 31 s on 8 vCPUs (AMD EPYC).", "single points in HSE06, DD-PBE0, HISS, with the search for lower states, in our DFT code (168 atoms): 41 s on one H200.", "single points in r²SCAN, HSE06, DD-PBE0, HISS, with the search for lower states, in our DFT code (168 atoms): 127 s on one H200.", "single points in HSE06, with the search for lower states, in our DFT code (168 atoms): 43 s on one H200."]}